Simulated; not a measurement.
{"formula": "Ti2IrAu", "space_group": "P4/mmm", "property": "magnetic moments under pressure", "method": {"name": "r²SCAN, from cells of slightly less and more volume with the shape and atoms relaxed, at 0 K", "program": "dft", "known_error": "In our tests of r²SCAN on three strongly magnetic metals, the net moment's fall with pressure was within 12% of the measured one in two of them, but three times too small in YFe₂, and in 29 crystals whose d ln m/d ln V was 1 or more, another meta-GGA found no magnetic order in half, and typically differed by a factor of two in the rest."}, "notes": ["The values leave out spin–orbit coupling.", "The remaining notes are on the crystal's structure and ground state.", "r²SCAN can give a metal moments that are too large, or that the real one lacks, and can choose the wrong order."], "values": {"log_moment_slope_with_log_volume": 1.49, "hydrostatic_bulk_modulus_GPa": 185}, "structure": {"cell": {"a": 2.911, "c": 7.5}, "sites": [["Ti", "2g", 0, 0, 0.2309], ["Ir", "1c", 0.5, 0.5, 0], ["Au", "1d", 0.5, 0.5, 0.5]], "relaxed_in": "r²SCAN", "starting_structure": "a calculated one from the Alexandria database"}, "ground_state": {"method": "r²SCAN", "program": "dft", "energy_above_hull_meV_per_atom": 32, "magnetic_order": "antiferromagnetic"}, "notes_on_the_results": {"notes": ["With 2% less and more volume (steps of 0.02 in ln V), and the shape and atoms relaxed, in the same magnetic order, the pressure changes by +3.89 and −3.51 GPa, which is a bulk modulus of 185 GPa. Each 1% of volume changes a by 0.33% and c by 0.34%.", "The integral of the spin density's size, which is 0.37 μB per atom, changes by −2.81% when squeezed and by +3.13% when stretched, so d ln m/d ln V is 1.49."]}, "run_times": {"this_property": ["r²SCAN relaxation in a fixed cell, 7 runs (8 atoms, 676 k-points, spin-polarised): from 11 s (1 step) to 46 s (3 steps) on 16 vCPUs, summing to 2.3 min."]}}